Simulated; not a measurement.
{"material": "amorphous Si₆₆Ge₃₄ oxide", "family": "silicate glasses and oxynitrides", "design": {"base": "Si", "second": "Ge", "second_percent": 34, "third": null, "third_percent": 0, "fourth": null, "fourth_percent": 0, "nitrogen": 0}, "nominal_atomic_percent": {"Ge": 11.33, "O": 66.67, "Si": 22.0}, "method": "One cell of this glass, which learned potentials quenched from the melt and DFT then relaxed. One cell's values scatter about the glass's. Springs kept the hot anions from pairing. So fast a quench leaves more disorder than a real glass has, and the composition may really crystallise or unmix. VASP then calculated the cells in r²SCAN+rVV10 at one k-point, without spin. A cell counts as relaxed if no force is over 0.15 eV/Å. A learned potential proposes how the ions follow a strain or a field, and directions in which it slides are pinned. That can leave one cell's modulus a fifth too high. The moduli are Voigt's averages, an upper bound. Neighbours are counted within 1.32 times the cation's usual distance to its three nearest anions, and their means are over the cations. The mean bond length averages each kind of bond's median. The formation energy is from the elements' crystals and molecules, whose runs had their own cutoff and k-meshes, with no correction. The electrons' responses are plain r²SCAN's. The spectrum is of independent electrons on a finer mesh, with the empty bands raised by HSE06's shift. Tauc's line is fitted where α is 30,000 to 200,000 per cm, and no gap is given where it ends well below the cells' lowest transitions. The index is at 633 nm, from ε∞ in a finite field, with that spectrum's dispersion.", "check_against_measurements": {"summary": "Against measurements on dense films and bulk glasses of oxides and oxynitrides, this method's mean error, and its root-mean-square error in a change, were: density 1% low and 5% (45 cases); Young's modulus 18% low and 21% (29 cases); index 1% high and 3% (34 cases); dielectric constant κ 3% low and 37% (76 cases); Tauc gap 13% low and 23% (31 cases, and 1 with no value). Over amorphous materials of all sorts, they were 1% high and 2% for 50 bond lengths, and 1% high and 13% for 53 coordination numbers. No formation energy or thermal conductivity was compared.", "properties": {"density": {"bar": "met", "least_change_taken_as_resolved": "12%"}, "Young's modulus": {"bar": "missed, with an error in a change of 21% (23% among films), against a bar of 11% and 64% for predicting no change", "least_change_taken_as_resolved": "26%"}, "refractive index": {"bar": "missed, with an error in a change of 4.1% among films, against a bar of 3.5% and 19% for predicting no change", "least_change_taken_as_resolved": "7%"}, "dielectric constant κ": {"bar": "missed, with an error in a change of 37% (45% among films), against a bar of 15% and 90% for predicting no change", "least_change_taken_as_resolved": "57%"}, "Tauc gap": {"bar": "missed, with an error in a change of 23%, against a bar of 9% and 39% for predicting no change", "least_change_taken_as_resolved": "26%"}, "mean bond length": {"bar": "missed, with an error in a change of 2.7% among films, against a bar of 2% and 22% for predicting no change", "least_change_taken_as_resolved": "4%"}, "mean coordination number": {"bar": "missed, with an error in a change of 13% (15% among films), against a bar of 10% and 69% for predicting no change", "least_change_taken_as_resolved": "17%"}}}, "atoms_in_the_cell": {"Ge": 11, "O": 66, "Si": 22}, "density_g_per_cm3": 2.753, "youngs_modulus_gpa": 59.954, "mean_coordination": 4.03, "mean_bond_length_angstrom": 1.665, "formation_energy_ev_per_atom": -2.531, "static_dielectric_constant": 4.476, "refractive_index": 1.524, "tauc_gap_ev": 4.625, "bulk_modulus_gpa": 28.888, "shear_modulus_gpa": 25.974, "electronic_dielectric_constant": 2.292, "hse06_gap_between_levels_at_gamma_ev": 4.883, "failures": [], "structure_from_the_learned_potential": {"cubic_cell_side_angstrom": 11.558, "positions_angstrom": {"Ge": [[0.735, 10.011, 2.136], [3.484, 5.347, 9.368], [7.072, 0.068, 10.336], [1.443, 3.533, 7.559], [3.596, 9.43, 10.777], [4.82, 10.556, 8.045], [0.958, 7.615, 0.354], [9.79, 3.249, 7.796], [8.109, 7.469, 7.819], [5.221, 6.812, 0.191], [2.981, 10.785, 4.198]], "O": [[6.925, 6.594, 0.031], [2.374, 9.904, 2.821], [0.06, 8.501, 1.598], [6.335, 7.105, 7.982], [9.273, 3.056, 0.236], [4.33, 5.488, 10.932], [3.223, 9.516, 5.358], [9.389, 5.664, 0.027], [7.917, 11.499, 2.34], [11.128, 6.165, 5.591], [8.005, 9.192, 8.217], [5.026, 7.037, 1.938], [8.205, 0.333, 4.928], [6.387, 1.683, 3.619], [11.438, 4.323, 1.161], [2.178, 2.042, 7.022], [8.9, 2.294, 3.397], [4.215, 7.323, 6.418], [1.68, 0.021, 5.288], [4.948, 8.412, 11.091], [4.532, 5.206, 8.0], [2.541, 6.812, 9.388], [4.444, 2.293, 2.09], [7.05, 6.685, 3.624], [7.142, 1.734, 10.851], [3.446, 11.018, 11.537], [8.452, 6.629, 9.369], [5.48, 9.629, 6.716], [2.317, 3.806, 1.941], [5.329, 11.264, 2.206], [3.797, 0.11, 7.145], [11.468, 2.927, 8.123], [9.952, 7.566, 7.566], [3.677, 9.7, 9.059], [6.673, 10.596, 0.111], [8.92, 11.468, 7.343], [8.974, 2.595, 9.17], [10.607, 10.026, 8.661], [6.803, 9.029, 2.23], [9.613, 4.924, 7.41], [0.375, 5.97, 8.099], [0.824, 11.084, 0.734], [0.949, 5.348, 3.491], [1.108, 8.525, 8.181], [2.335, 0.941, 2.207], [5.287, 8.487, 4.246], [8.092, 6.996, 6.038], [10.734, 0.642, 5.535], [2.347, 4.042, 8.99], [2.499, 1.862, 0.063], [2.198, 8.744, 11.514], [4.081, 0.557, 4.234], [8.171, 4.591, 4.752], [11.405, 10.595, 3.533], [5.976, 5.494, 5.817], [8.663, 11.119, 9.901], [10.707, 3.792, 4.51], [7.45, 4.341, 10.396], [5.946, 11.473, 8.996], [1.366, 4.316, 5.977], [1.669, 6.222, 1.105], [9.236, 4.643, 2.425], [9.072, 2.384, 6.458], [0.153, 7.276, 10.413], [11.51, 9.742, 6.102], [1.251, 11.159, 7.834]], "Si": [[10.609, 6.192, 7.131], [9.23, 3.83, 3.817], [1.155, 4.934, 1.941], [0.283, 4.89, 4.897], [4.595, 8.706, 5.689], [2.245, 0.324, 0.632], [5.308, 6.282, 7.071], [5.038, 1.082, 3.008], [0.075, 10.976, 5.078], [2.908, 2.384, 1.587], [8.212, 2.925, 10.554], [9.038, 10.373, 8.515], [9.829, 4.413, 0.949], [7.348, 5.955, 5.062], [6.721, 10.56, 1.718], [1.004, 7.149, 9.017], [2.261, 0.476, 6.945], [8.032, 5.85, 10.675], [6.055, 7.783, 2.986], [9.205, 0.823, 6.087], [0.308, 9.82, 7.707], [7.88, 1.062, 3.527]]}}, "structure_relaxed_by_dft": {"cubic_cell_side_angstrom": 11.426, "positions_angstrom": {"Ge": [[0.589, 10.034, 2.065], [3.434, 5.189, 9.302], [7.023, 0.094, 10.244], [1.378, 3.471, 7.508], [3.409, 9.396, 10.654], [4.899, 10.433, 7.924], [0.868, 7.658, 0.253], [9.592, 3.19, 7.712], [8.036, 7.303, 7.8], [5.05, 6.698, 0.247], [2.943, 10.7, 4.082]], "O": [[6.69, 6.847, 11.123], [2.259, 9.897, 2.688], [11.367, 8.521, 1.494], [6.244, 7.004, 7.925], [9.285, 3.152, 0.23], [4.26, 5.317, 10.869], [3.244, 9.408, 5.195], [9.116, 5.789, 0.188], [7.843, 11.295, 2.224], [11.059, 6.13, 5.477], [7.937, 8.965, 8.427], [5.138, 6.632, 2.0], [8.111, 0.232, 4.821], [6.365, 1.657, 3.485], [11.398, 4.596, 1.022], [2.149, 1.987, 6.993], [8.901, 2.189, 3.32], [4.143, 7.229, 6.359], [1.663, 0.019, 5.232], [4.378, 8.304, 0.13], [4.46, 5.072, 7.911], [2.513, 6.666, 9.349], [4.457, 2.268, 1.899], [7.171, 6.558, 3.603], [7.096, 1.701, 10.924], [3.285, 10.996, 11.377], [8.388, 6.208, 9.164], [5.517, 9.5, 6.576], [2.44, 3.972, 1.758], [5.255, 11.062, 2.179], [3.821, 0.08, 7.041], [11.264, 2.815, 8.034], [9.892, 7.46, 7.539], [3.92, 9.456, 8.995], [6.524, 10.381, 0.031], [8.732, 11.126, 7.233], [8.683, 2.729, 9.102], [10.544, 9.89, 8.628], [6.745, 8.816, 2.137], [9.516, 4.815, 7.153], [0.392, 5.763, 7.976], [0.646, 11.154, 0.698], [1.032, 5.303, 3.435], [1.111, 8.301, 8.04], [2.229, 1.126, 2.123], [5.303, 8.266, 4.186], [8.057, 6.854, 6.028], [10.595, 0.646, 5.599], [2.276, 3.906, 8.968], [2.421, 1.981, 11.37], [1.755, 8.914, 10.867], [3.997, 0.647, 4.107], [8.107, 4.408, 4.74], [11.17, 10.573, 3.5], [5.921, 5.407, 5.747], [8.645, 11.074, 9.843], [10.68, 3.684, 4.513], [7.194, 4.318, 10.615], [5.983, 0.031, 8.826], [1.428, 4.263, 5.926], [1.791, 6.461, 1.143], [9.278, 4.61, 2.477], [8.801, 2.252, 6.465], [0.058, 6.998, 10.28], [11.38, 9.596, 6.031], [1.327, 10.93, 7.78]], "Si": [[10.507, 6.097, 7.004], [9.213, 3.711, 3.806], [1.272, 5.09, 1.854], [0.366, 4.835, 4.83], [4.585, 8.576, 5.589], [2.089, 0.478, 0.564], [5.228, 6.177, 7.006], [4.997, 1.084, 2.881], [0.051, 10.869, 5.052], [2.915, 2.495, 1.445], [8.071, 2.957, 10.574], [8.966, 10.191, 8.523], [9.774, 4.53, 0.956], [7.338, 5.805, 5.04], [6.626, 10.347, 1.644], [0.979, 6.957, 8.919], [2.277, 0.433, 6.882], [7.83, 5.832, 10.598], [6.092, 7.561, 2.956], [9.026, 0.714, 6.057], [0.337, 9.629, 7.631], [7.837, 0.985, 3.42]]}}, "run_times": ["melt and quench on the learned potential PET-MAD-S 1.6 (with VASP's single points, to correct its pressure), 3 runs (99 atoms): 7,002 to 11,638 s each on 4 vCPUs (AMD EPYC).", "r²SCAN+rVV10 relaxation in VASP, 6 runs (99 to 102 atoms): 489 to 2,331 s each on 16 vCPUs (AMD EPYC, Intel Xeon).", "r²SCAN response to a field in VASP, 4 runs (99 to 102 atoms): 1,386 to 2,707 s each on 16 vCPUs (AMD EPYC, Intel Xeon).", "r²SCAN response to a field in VASP (again, by damped steps, as the Born charges had missed their sum rule), 4 runs (99 to 102 atoms): 1,518 to 4,916 s each on 16 vCPUs (AMD EPYC, Intel Xeon).", "r²SCAN+rVV10 force constants in VASP, 4 runs (99 to 102 atoms): 758 to 1,797 s each on 16 vCPUs (AMD EPYC).", "r²SCAN+rVV10 elastic constants in VASP, 6 runs (99 to 102 atoms): 1,521 to 2,705 s each on 16 vCPUs (AMD EPYC, Intel Xeon).", "HSE06 levels in VASP, 4 runs (99 to 102 atoms): 212 to 267 s each on 16 vCPUs (AMD EPYC, Intel Xeon).", "r²SCAN optical spectrum in VASP, 4 runs (99 to 102 atoms): 696 to 965 s each on 16 vCPUs (AMD EPYC, Intel Xeon).", "melt and quench on the learned potential PET-MAD-S 1.6, 3 runs (99 to 102 atoms): 4,370 to 5,298 s each on 4 vCPUs (Intel Xeon)."]}